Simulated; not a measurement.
{"formula": "CuGaTeS", "space_group": "Cc", "property": "effective masses", "method": {"name": "r²SCAN without spin–orbit coupling or phonons, as the bare bands' conductivity masses, averaged over each edge's carriers at 300 K", "program": "The DFT code and BoltzTraP2 26.3.1"}, "notes": ["A carrier's mass is the harmonic mean over directions.", "The distance to the next band is the least at one k-point, among the states within 0.1 eV of the edge.", "Spin–orbit coupling on its heavy atoms can change the masses markedly.", "The remaining notes are on the crystal's structure and ground state.", "r²SCAN puts Cu's and Ag's filled d levels too high, so such a compound's gap is typically 0.6 to 1.1 eV too narrow, and can close."], "caution": "Some of these results are doubtful; see the notes after them.", "structure": {"cell": {"a": 8.021, "b": 8.024, "c": 6.854, "beta": 124.91}, "sites": [["Cu", "4a", 0, 0.1517, 0], ["Ga", "4a", 0.0434, 0.3916, 0.4997], ["Te", "4a", 0.1457, 0.1189, 0.7502], ["S", "4a", 0.1525, 0.3752, 0.2495]], "relaxed_in": "r²SCAN", "starting_structure": "a calculated one from the Open Quantum Materials Database"}, "values": {"electron_mass_mₑ": 0.14, "electron_masses_by_direction_mₑ": {"along c": 0.12, "along b": 0.14, "normal to the bc plane": 0.15}, "electron_density_of_states_mass_mₑ": 0.13, "effective_density_of_conduction_states_at_300_K_per_cm3": 1.2e+18, "conduction_bottom_at": "Γ", "distance_to_the_next_conduction_band_eV": 0.94, "hole_mass_mₑ": 0.5, "hole_masses_by_direction_mₑ": {"at 16° from the normal to the bc plane": 0.24, "along b": 0.77, "at 16° from c": 1.5}, "hole_density_of_states_mass_mₑ": 0.62, "effective_density_of_valence_states_at_300_K_per_cm3": 1.2e+19, "valence_top_at": "Γ", "distance_to_the_next_valence_band_eV": 0.08}, "ground_state": {"method": "r²SCAN", "program": "dft", "energy_above_hull_meV_per_atom": 40, "magnetic_order": "none"}, "notes_on_the_results": {"notes": ["The gap of these bands, 0.92 eV, is well under HSE06's with spin–orbit coupling, 1.55, so a light band's mass is probably too light."], "on_the_method": {"known_error": "These bands' gap is far from HSE06's, which our tests don't cover, and a light band's mass can then be off by a factor of two or more."}}, "run_times": {"this_property": ["r²SCAN single point with band energies (8 atoms, 128 k-points, bands at 86 k-points): 35 s on 4 vCPUs (AMD EPYC).", "r²SCAN single point with band energies, 4 runs (8 atoms, 128 k-points): from 14 s (bands at 265 k-points) to 22 s (bands at 320 k-points) on 16 vCPUs (AMD EPYC), summing to 73 s.", "BoltzTraP2, band interpolation and Boltzmann transport (8 atoms, 5 bands, 612 irreducible k-points): 7 s on 4 vCPUs (AMD EPYC).", "Together these used 22 vCPU-minutes."]}}